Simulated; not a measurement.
{"formula": "CaSnS3", "space_group": "Pnma", "property": "band gap", "method": {"name": "HSE06, without phonons or spin–orbit coupling, but for the values that name the coupling", "program": "dft", "known_error": "In our tests on 150 semiconductors to which it gave 1 to 4 eV, HSE06 missed the measured gap by 0.3 eV on average, and was up to about 1 eV too narrow in ionic ones."}, "notes": ["HSE06's band edges were sought on its k-mesh, at points where the ground state's bands lie at or near their edges, and where its own levels pointed to a narrower gap. So a place that symmetry doesn't fix is usually taken from those bands, and is only rough.", "The change that spin–orbit coupling makes to the gap is from HSE06 made self-consistent with it.", "Coordinates of k are in the reciprocal axes of the conventional cell."], "caution": "The crystal's structure or ground state is in some doubt; see the notes after the results.", "structure": {"cell": {"a": 8.35, "b": 3.807, "c": 13.662}, "sites": [["Ca", "4c", 0.0592, 0.25, 0.1819], ["Sn", "4c", 0.3222, 0.25, 0.9455], ["S", "4c", 0.2018, 0.25, 0.7815], ["S", "4c", 0.3534, 0.25, 0.5118], ["S", "4c", 0.4838, 0.25, 0.1078]], "relaxed_in": "r²SCAN", "starting_structure": "a calculated one from the Alexandria database"}, "values": {"band_gap_eV": 1.61, "gap_type": "indirect", "valence_top_at": "near k = (0, 0.18, 0.22)", "conduction_bottom_at": "near k = (0.17, 0, 0)", "least_direct_gap_eV": 1.96, "least_direct_gap_at": "near k = (0.12, 0, 0)", "band_gap_with_spin_orbit_eV": 1.61, "least_direct_gap_with_spin_orbit_eV": 1.94}, "measured": ["Measured on CaSnS3 (orthorhombic, Pnma): band gap 1.72 eV (film)."], "ground_state": {"method": "r²SCAN", "program": "dft", "energy_above_hull_meV_per_atom": 62, "band_gap_eV": 1.13, "band_gap_with_spin_orbit_eV": 1.13, "magnetic_order": "none"}, "notes_on_the_results": {"notes": ["The remaining notes are on the crystal's structure and ground state.", "Learned potentials relaxed some other structures of this formula and put them higher, and DFT didn't calculate them, so one may still be lower."]}, "run_times": {"this_property": ["HSE06 single point with band energies (20 atoms, 32 k-points, bands at 6 k-points): 55 s on 32 vCPUs (Intel Xeon).", "HSE06 single point with band energies (20 atoms, 10 k-points, bands at 4 k-points): 33 s on 16 vCPUs (Intel Xeon).", "HSE06+SOC single point with band energies (20 atoms, 10 k-points, bands at 4 k-points): 2.2 min on 32 vCPUs (Intel Xeon).", "Together these used 1.8 vCPU-hours."]}}